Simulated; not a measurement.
{"formula": "TaS4", "space_group": "C2/c", "property": "relaxed structure and formation energy", "method": {"name": "r²SCAN+rVV10", "program": "dft", "known_error": "On crystals of molecules or chains in our tests, it missed measured formation enthalpies by 0.07 eV per atom and volumes by 3% on average. Its competing phases and elements may have used any of our builds. Put on one zero, their energies agreed within 0.13 meV per atom in nine of ten, but about one magnetic run in fifty ended in another state."}, "notes": ["A learned potential took the relaxation's first steps, and DFT finished it. No distortion of lower symmetry was looked for, except any that an order of spins or orbitals brings, so the crystal may be unstable against one.", "The values with spin–orbit coupling rest on a further run, with no atom moved. All the others leave it out.", "The hull is built from a list of measured and predicted phases of these elements, in the same method. Most of those were relaxed by a learned potential and then loosely by DFT, which in a few left the potential's cell as it was.", "In our tests the cohesive energies of 22 transition metals missed by 0.4 eV per atom on average, and a compound carries its elements' errors in proportion.", "A label such as S1 counts that element's sites, in the structure's order.", "The formation energy is relative to bcc Ta and orthorhombic S₈."], "caution": "Some of these results are doubtful; see the notes after them.", "structure": {"cell": {"a": 13.275, "b": 10.452, "c": 7.011, "beta": 113.38}, "sites": [["Ta", "8f", 0.1327, 0.2486, 0.3824], ["S", "8f", 0.0094, 0.3474, 0.0191], ["S", "8f", 0.0291, 0.1504, 0.037], ["S", "8f", 0.228, 0.1907, 0.7578], ["S", "8f", 0.2476, 0.0594, 0.5538]], "relaxed_in": "r²SCAN+rVV10", "before_relaxation": {"source": "a guess, made by putting other elements into another crystal's structure, and relaxing or resizing it with learned potentials", "space_group": "C2/c", "cell": {"a": 13.266, "b": 11.283, "c": 7.341, "beta": 113.91}, "sites": [["Ta", "8f", 0.1273, 0.2494, 0.3773], ["S", "8f", 0.0135, 0.3397, 0.0267], ["S", "8f", 0.0319, 0.1584, 0.0451], ["S", "8f", 0.2251, 0.1926, 0.7371], ["S", "8f", 0.2464, 0.0737, 0.5443]]}}, "values": {"formation_energy_eV_per_atom": -0.704, "energy_above_hull_meV_per_atom": 67, "cohesive_energy_eV_per_atom": 4.83, "band_gap_eV": 0.65, "gap_is_direct": false, "least_direct_gap_eV": 0.75, "density_g_per_cm3": 4.6, "volume_Å3_per_atom": 22.32, "magnetic_order": "none", "formation_energy_with_spin_orbit_eV_per_atom": -0.699, "band_gap_with_spin_orbit_eV": 0.64, "least_direct_gap_with_spin_orbit_eV": 0.74, "dimensions_of_bonding": 1, "is_polar": false, "nearest_neighbours_Å": {"S–S": 2.07, "Ta–S": 2.48}, "neighbours": {"Ta": "8 S at 2.48 to 2.64 Å and 1 Ta at 2.89 Å", "S1": "1 S at 2.07 Å and 2 Ta at 2.48 and 2.63 Å", "S2": "1 S at 2.07 Å and 2 Ta at 2.48 and 2.64 Å", "S3": "1 S at 2.07 Å and 2 Ta at 2.50 Å", "S4": "1 S at 2.07 Å and 2 Ta at 2.49 and 2.50 Å"}, "lowest_mixture_of_other_formulas": [{"formula": "TaS3", "space_group": "P2_1/m", "share_of_atoms": 0.8, "formation_energy_eV_per_atom": -0.964, "structure_is_from": "the Materials Project"}, {"formula": "S", "share_of_atoms": 0.2}], "energy_above_that_mixture_meV_per_atom": 67}, "notes_on_the_results": {"notes": ["With a gap as narrow as this crystal's, r²SCAN+rVV10 can put the wrong valley lowest, as it does in Ge.", "Through its 8 S, Ta shares faces with 2 Ta.", "The strongest bonds, judged by their lengths, form chains, and the shortest contact between those is S–S at 3.20 Å.", "Learned potentials relaxed some other structures of this formula and put them higher, and DFT didn't calculate them, so one may still be lower.", "No moments survive from a start with parallel spins.", "The band gap is indirect, from the zone-boundary point k = (0.5, 0.5, −0.5) to the zone-boundary point k = (1, 0, 0). The least direct gap lies at the zone-boundary point k = (1, 0, 0). Here k is in the reciprocal axes of the conventional cell.", "At its size, the gap in r²SCAN+rVV10 is typically 20 to 40% too narrow, by our tests, and can be under half the real one."]}, "run_times": {"relaxation_and_ground_state": ["The learned potential PET-MAD, first guess at the structure, which DFT may not use (20 atoms): 13 s on 4 vCPUs (AMD EPYC).", "r²SCAN+rVV10 single point, 2 runs (20 atoms): 5 s (24 k-points, spin-polarised) and 10 s (96 k-points) on 16 vCPUs (AMD EPYC).", "r²SCAN+rVV10 single point (20 atoms, 30 k-points): 13 s on 4 vCPUs (AMD EPYC).", "r²SCAN+rVV10 relaxation, 2 runs (20 atoms): 11 s (96 k-points, 2 steps) and 15 s (36 k-points, 9 steps) on 16 vCPUs (AMD EPYC).", "r²SCAN+rVV10 single point with band energies, 3 runs (20 atoms, 60 k-points): from 8 s (bands at 15 k-points) to 14 s (bands at 90 k-points) on 16 vCPUs (AMD EPYC), summing to 32 s.", "r²SCAN+rVV10+SOC single point with band energies (20 atoms, 30 k-points, bands at 12 k-points): 18 s on 16 vCPUs (AMD EPYC).", "Together these used 26 vCPU-minutes."]}}